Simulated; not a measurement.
{"formula": "ZrCu", "space_group": "Pm-3m", "property": "a calculation that gave no result", "of": {"calculation": "magnetocrystalline anisotropy", "settings": {"functional": "r2SCAN", "self-consistent": false}}, "method": {"name": "magnetocrystalline anisotropy, for the crystal as relaxed in r²SCAN", "program": "dft"}, "notes": ["The remaining notes are on the crystal's structure and ground state.", "A real form can lie above another if it is made at high pressure or temperature. DFT can also misrank two forms, as r²SCAN puts rutile above anatase, and hcp Co above bcc.", "r²SCAN can give a metal moments that are too large, or that the real one lacks, and can choose the wrong order."], "structure": {"cell": {"a": 3.262}, "sites": [["Zr", "1a", 0, 0, 0], ["Cu", "1b", 0.5, 0.5, 0.5]], "relaxed_in": "r²SCAN", "starting_structure": "a calculated one from the Materials Project"}, "ground_state": {"method": "r²SCAN", "program": "dft", "energy_above_hull_meV_per_atom": 46, "magnetic_order": "ferromagnetic"}, "notes_on_the_results": {"notes": ["No orbital moments are given, since the spins' response to spin–orbit coupling could not be solved. By its cubic symmetry the crystal has no anisotropy of second order.", "The remaining notes are on the crystal's structure and ground state.", "Another structure of this formula, one from the Materials Project in space group Cm, lies 25 meV per atom below the crystal."]}, "run_times": {"this_calculation": ["r²SCAN single point with force-theorem magnetic anisotropy, stopped by an error (2 atoms, 1,024 k-points, spin-polarised): 3 s on 16 vCPUs (AMD EPYC)."]}}